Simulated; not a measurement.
{"formula": "FeAgZn", "space_group": "P4/nmm", "property": "plasma frequency and Fermi velocity", "method": {"name": "r²SCAN", "program": "The DFT code and BoltzTraP2 26.3.1", "known_error": "In our tests on 28 metals, its plasma frequencies missed the measured ones by 13% in the median and were mostly too high, most of all in the magnets Fe and FeSn, at 1.7 and 2.6 times the measured."}, "notes": ["BoltzTraP2 interpolated the bands from 816 irreducible k-points. The sums over the Fermi surface are at 300 K, without spin–orbit coupling. The plasma frequency is Drude's, unscreened. All electrons are taken to have one mean free path λ, which isn't calculated. Correlations that make electrons heavier are left out.", "These are the figures of the magnetic order that is given, and can change much with that order.", "The remaining notes are on the crystal's structure and ground state.", "r²SCAN puts the magnetic metals Cr, Fe and Co too low in energy beside many of their compounds, so one that has been made can seem unstable, most of all where that element is among its competing phases.", "r²SCAN can give a metal moments that are too large, or that the real one lacks, and can choose the wrong order."], "values": {"plasma_frequency_eV": 5.42, "rms_fermi_velocity_1e5_m_per_s": 6.07, "resistivity_times_mean_free_path_1e-16_ohm_m2": 12.2, "lowest_plasma_frequency_eV": 2.77, "highest_plasma_frequency_eV": 6.34, "resistivity_times_mean_free_path_along_best_axis_1e-16_ohm_m2": 9.13, "resistivity_times_mean_free_path_along_worst_axis_1e-16_ohm_m2": 35.9}, "structure": {"origin_choice": 2, "cell": {"a": 3, "c": 9.52}, "sites": [["Fe", "2c", 0.25, 0.25, 0.0626], ["Ag", "2c", 0.25, 0.25, 0.395], ["Zn", "2c", 0.25, 0.25, 0.783]], "relaxed_in": "r²SCAN", "starting_structure": "a calculated one from the Alexandria database"}, "ground_state": {"method": "r²SCAN", "program": "dft", "energy_above_hull_meV_per_atom": 51, "magnetic_order": "antiferromagnetic"}, "notes_on_the_results": {"notes": ["The plasma frequency is 6.34 eV in the ab plane and 2.77 along c, with a root mean square of 5.42. On their own k-mesh, these sums have 0.44 states per eV and atom at the Fermi level.", "The resistivity times λ is 9.13 × 10⁻¹⁶ Ω m² in the ab plane and 35.9 along c, with a harmonic mean of 12.2."]}, "run_times": {"this_property": ["r²SCAN single point with band energies, 8 runs (12 atoms, 576 k-points, spin-polarised): from 20 s (bands at 63 k-points) to 47 s (bands at 320 k-points) on 16 vCPUs (AMD EPYC), summing to 4.7 min.", "BoltzTraP2, band interpolation and Boltzmann transport, 4 runs (12 atoms, 16 bands): from 11 s (155 irreducible k-points) to 24 s (816 irreducible k-points) on 4 vCPUs (AMD EPYC), summing to 67 s.", "Together these used 79 vCPU-minutes."]}}